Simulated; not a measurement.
{"formula": "HfTiSnC", "space_group": "P-3m1", "property": "optical response and colour of a metal", "method": {"name": "r²SCAN", "program": "dft", "known_error": "In our tests on 21 metals, its reflectance near 633 nm missed the measured one by 4 percentage points in the median, but by 19 to 28 in copper, TiN and AuAl₂, and in an earlier test by 38 in VN."}, "notes": ["The spectrum is that of independent particles, without local fields or spin–orbit coupling. The free electrons' damping isn't calculated, but taken as 0.1 eV. The transitions between bands are smeared by 0.1 eV, and their lifetimes, which would smooth peaks and dips, are left out.", "A reflectance is a flat surface's at normal incidence, and the colour is that of its mirror reflection in daylight. They and ε are means over polarisations. The film is free-standing and has that mean ε, and the sunlight is AM1.5G. The sphere is far smaller than the wavelength, and a value for a range is a mean over photon energy.", "The lowest plasmon is taken as the first energy at which ε₁ rises through zero with an ε₂ under 2, or under 5 if that zero is sharp. The strongest peak of energy loss can lie far higher. Over 8 eV ε₁ often grazes zero, so the plasmon can be many eV wide, and another zero could have counted. Its energy hasn't been tested against measurement."], "values": {"unscreened_plasma_energy_of_free_electrons_eV": 4.5, "least_unscreened_plasma_energy_over_polarisations_eV": 2.81, "polarisation_of_plasmon_and_onset": "across c", "lowest_plasmon_eV": 16.81, "interband_onset_eV": null, "reflectance_percent": {"450 nm": 48, "550 nm": 48, "633 nm": 47, "650 nm": 47}, "permittivity_at_633_nm": {"ε1": 4.5, "ε2": 17}, "interband_ε2": {"0.5 eV": 35, "0.75 eV": 33, "1 eV": 22, "1.25 eV": 18, "1.5 eV": 18, "2 eV": 16, "3 eV": 15, "5 eV": 14}, "colour_CIELAB": {"L*": 75, "a*": -1, "b*": 0, "C*": 1}, "sunlight_absorbed_by_an_opaque_piece_percent": 47, "daylight_through_a_10_nm_film_percent": 26, "width_of_hyperbolic_range_eV": 0.0, "absorption_of_a_small_sphere_in_water_um2_per_um3": {"400 to 700 nm": 13, "700 to 1350 nm": 6.6}, "mean_interband_ε2_from_800_to_2500_nm": 24}, "structure": {"cell": {"a": 3.249, "c": 14.115}, "sites": [["Hf", "2d", "1/3", "2/3", 0.0888], ["Ti", "2d", "1/3", "2/3", 0.423], ["Sn", "2d", "1/3", "2/3", 0.7392], ["C", "1a", 0, 0, 0], ["C", "1b", 0, 0, 0.5]], "relaxed_in": "r²SCAN", "starting_structure": "a calculated one from the Open Quantum Materials Database"}, "ground_state": {"method": "r²SCAN", "program": "dft", "energy_above_hull_meV_per_atom": 20, "magnetic_order": "none"}, "notes_on_the_results": {"notes": ["The free electrons' plasma energy is 4.50 eV (5.1 across c and 2.8 along c). The plasmon is given for light polarised across c, where the crystal conducts best. That polarisation's ε₁ first rises through zero at 1.41 eV, but with an ε₂ of 19 that is too damped to count as a plasmon. The lowest zero that is sharp, or has little loss, is the plasmon at 16.81 eV.", "For light polarised across c, the ε₂ of the transitions between bands is already over 1 at 0.3 eV, the lowest energy that is looked at, so no onset is given. A clear window, in which it stays under 1 just above the plasmon, is looked for only where the plasmon lies under 5 eV.", "At 633 nm, depending on the polarisation, it reflects 50% across c and 41% along c, a contrast of 9 points.", "The absorption of a small sphere of it in water has no strong, clear peak between 0.5 and 5 eV, but rises to 40 μm² per μm³ by 5 eV. The sphere's plasmon needs ε₁ near −3.5 and a small ε₂.", "From 3.71 eV to 5.05 eV, ε₁ is negative for one polarisation and positive for another, and that is the widest of several such stretches. But to count as hyperbolic it has to be larger in size than ε₂ in both, and no such range is 0.05 eV wide. Within that stretch it comes nearest at 4.44 eV, where ε is −2.6 + 11i across c and 4.6 + 14i along c."]}, "run_times": {"this_property": ["r²SCAN single point with independent-particle optics (8 atoms, 507 k-points, 118 bands, k·p interpolation between the k-points): 1.8 min on 4 vCPUs (Intel Xeon)."]}}